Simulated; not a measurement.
{"fragment": "Cl", "formula": "Cl", "covered_by": "C*, 13 in the cell, or 9.3 a nm²", "face": "Al₃Ta(110)", "about": "Part of a network of reactions for the thermal atomic layer deposition of Al3Ta on itself. The slab was cut from the crystal at rev-vdW-DF2's lattice (a = 3.846, c = 8.550 Å), and is 8.1 Å thick, with its lowest 57% of atoms held and Al outermost. In rev-vdW-DF2 it had the lowest surface energy of 23 endings of 9 low-index faces that aren't polar, each in its smallest cell, at chemical potentials midway between those of the film's equilibria with its two neighbouring solids. In rev-vdW-DF2's tests of this slab with Cl, CO and an adatom, a finer k-mesh than the energies' moved an energy of adsorption by up to 0.01 eV (0.7%), a wider cell (where the site was the same) by 0.01 eV (0.6%), and more held layers by 0.04 eV (2.3%), where the percentages are of those energies' mean size.", "method": "Plane-wave PAW DFT in our DFT code. rev-vdW-DF2 made the structures and vibrations, from starts that learned potentials proposed, and r²SCAN+rVV10, optB88-vdW and RPBE are single points on those structures. optB88-vdW is close kin to rev-vdW-DF2, so their agreement shows little. RPBE has no dispersion, so it binds large fragments too weakly, to the slab and to each other. A star marks what is adsorbed. Energies are electronic, with no zero-point energy unless they say so. PET-MAD ran with D3 dispersion. The slab is Al66Ta18, with its lowest 48 atoms held, in a cell of 1.40 nm² by 25 Å, with a dipole correction. Its k-mesh is 2×2 shifted for structures and 3×3 for energies, which are extrapolated from a Gaussian smearing of 0.2 eV. Each energy had a search for lower electronic states. rev-vdW-DF2's also tested for a magnet, and the other methods have spin only where it found one. In a bond or a structure the slab's atoms are marked (s) and the layer's (l), and z is from the slab's highest atom under the layer alone. Atoms count as bonded within 1.22 times the sum of their covalent radii plus 0.1 Å, and hollows of different stacking aren't told apart. Wavenumbers are with the slab held still, so by the reduced mass the stretch of a bond to one of its atoms is too low, by up to about half where that atom is much the lighter. The layer is held still too, so the stretch of a heavy atom's bond to one of its light atoms can be several times too low. The layer's copies are spectators, and whatever the equation names is added to them. Every structure has that same count, which stay whole on the slab but are arranged anew, and its energy is taken against the layer alone, as its own search arranged it, which needn't be the lowest way. What is added can squeeze the spectators into the rest of a small cell, which can cost more than on a wide face at this coverage. Only a metal atom that is added, bare or in a complex, may bond to spectators, and not if one of its ligands is their like. Any other bond to one counts as another species, and so as another step. Whether such a layer would form, or last at a process's temperature, isn't tested here.", "the_layer_alone_in_rev-vdW-DF2": {"copies_by_their_bonds": {"C to 4 Al and 1 Ta": 7, "C to 3 Al and 1 Ta": 4, "C to 5 Al and 2 Ta": 1, "C to 4 Al and 2 Ta": 1}, "copies_under_a_slab_atom": 6, "it_rebuilds_the_face": "It moves atoms of the slab by up to about 1.7 Å."}, "known_errors": ["Against 9 binding energies of H, O and small molecules on Ru, Rh and Ir, derived from measurements, the mean absolute error was 0.33 eV (29% of the mean size) in rev-vdW-DF2, 0.49 (43%) in r²SCAN+rVV10, 0.33 (29%) in optB88-vdW and 0.29 (25%) in RPBE. In rev-vdW-DF2, all of them were too strong. RPBE's error is mostly that of NH₃ and two alkanes, which it binds too weakly or not at all. In rev-vdW-DF2, 7 differences between them of over 0.2 eV (0.61 on average) were 25% off, and 100% had the right sign. So rev-vdW-DF2 missed our pass mark (0.2 eV and 25%, with differences under 50% off and 85% right in sign). Trends between faces are barely tested. No measured case had a halogen, a precursor or a large ligand, or was on Mo or a compound.", "That check is of clean faces. Among spectators only two values were checked, water's binding among O on Ru and CO's barrier to burning among O on Rh (with 0.44 of a layer, against the measured 0.5), and the mean absolute error was 0.18 eV (20% of the mean size) in rev-vdW-DF2, 0.33 (37%) in r²SCAN+rVV10, 0.18 (21%) in optB88-vdW and 0.27 (30%) in RPBE. These are too few for a pass.", "A lower arrangement may exist. A fragment that is no step's reactant has seldom had such a start.", "Of 161 random states and tops on covered faces, a search twice as long from another seed found one lower by over 0.1 eV for 29 (18%), by 1.12 eV at most, and only a higher one for 25. It found one for 1 of the 2 that had none.", "In 14 random cases with no spin in the narrower cells, VASP's r²SCAN+rVV10 gave the saddles' heights over their two ends within 0.008 eV of this program's on average (1.0% of their mean size), and 0.04 eV at worst."], "search": "The learned potential PET-MAD relaxed 118 starts, and then 64 changes to the lowest. Some were set aside, as two spectators came within bonding distance (51 starts); one of the slab's atoms left its site (11 starts); it bonded to a spectator (2 starts). Another learned potential relaxed the lowest again. DFT relaxed 5 of the proposed structures.", "reaction": "Cl(g) → Cl*", "its_energy_eV": {"covered": {"rev-vdW-DF2": -4.66, "r²SCAN+rVV10": -4.86, "optB88-vdW": -4.65, "RPBE": -4.2, "range": "0.66 eV, 14% of their mean size (0.21 eV without RPBE)", "signs": "agree"}, "clean": {"rev-vdW-DF2": -3.9, "r²SCAN+rVV10": -3.92, "optB88-vdW": -3.9, "RPBE": -3.54}}, "rise_from_the_clean_face_eV": {"rev-vdW-DF2": -0.76, "r²SCAN+rVV10": -0.94, "optB88-vdW": -0.75, "RPBE": -0.66, "range": "0.28 eV, 36% of their mean size (0.19 eV without RPBE)", "signs": "agree"}, "in_rev-vdW-DF2": {"bonded": "Cl to 2 Al", "bonded_on_the_clean_face": "Cl to 2 Al", "bonds_to_the_slab_Å": {"Cl1–Al(s)": [2.33, 2.4]}, "bader_charge_e": "not given, as its basins were doubtful", "work_function_eV": {"the_layer_alone": 4.01, "with_it": 3.96}, "wavenumbers_cm-1": "83 136 247", "to_the_nearest_spectators_Å": ["Cl1–C(l) 3.26", "Cl1–C(l) 3.80", "Cl1–C(l) 3.83"], "structure_Å": "Cl1 0.00 0.00 0.96; Al(s) 2.01 0.17 -0.35; Al(s) -0.79 -0.22 -1.21; C(l) 0.94 -0.62 -2.09; C(l) 2.47 1.98 -1.14; C(l) -2.38 -1.38 -1.70"}, "notes_on_the_results": {"doubts": ["Cl*, with the layer, moves an atom of the slab by about 1.72 Å, so it doesn't simply lie on the face as that was cut."]}, "run_times": ["a search for a fragment's layers with the learned potential PET-MAD (102 atoms): 2,537 s on 16 vCPUs (AMD EPYC).", "anneals by molecular dynamics, and relaxations with a learned potential, and not DFT (97 atoms): 112 s on one shared H100.", "relaxations with a learned potential, and not DFT, 2 runs (97 to 98 atoms): 1 to 2 s each on one shared H100.", "rev-vdW-DF2 relaxation of a slab in our DFT code, 10 runs (97 to 98 atoms): 92 to 371 s each on 16 vCPUs (AMD EPYC, Intel Xeon).", "rev-vdW-DF2 single point on a slab in our DFT code, with a search for lower electronic states, 6 runs (97 to 98 atoms): 45 to 411 s each on 16 vCPUs (AMD EPYC, Intel Xeon).", "a search for a fragment's poses with the learned potential PET-MAD (85 atoms): 75 s on 16 vCPUs (Intel Xeon).", "a search for a fragment's poses among spectators with the learned potential PET-MAD (98 atoms): 654 s on 16 vCPUs (AMD EPYC).", "r²SCAN+rVV10 single point on a slab in our DFT code, with a search for lower electronic states, 3 runs (97 to 98 atoms): 273 to 309 s each on 16 vCPUs (AMD EPYC, Intel Xeon).", "optB88-vdW single point on a slab in our DFT code, with a search for lower electronic states, 3 runs (97 to 98 atoms): 38 to 51 s each on 16 vCPUs (AMD EPYC, Intel Xeon).", "RPBE single point on a slab in our DFT code, with a search for lower electronic states, 3 runs (97 to 98 atoms): 42 to 81 s each on 16 vCPUs (AMD EPYC, Intel Xeon).", "rev-vdW-DF2 force constants of an adsorbate by finite differences in our DFT code (98 atoms): 185 s on 16 vCPUs (Intel Xeon)."]}